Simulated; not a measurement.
{"formula": "AgScTe2", "space_group": "P-42_1m", "property": "relaxed structure and formation energy", "method": {"name": "r²SCAN+rVV10", "program": "dft", "known_error": "On compounds with a large volume per atom in our tests, it missed measured formation enthalpies by 0.06 eV per atom and volumes by 1.7% on average. Its competing phases and elements may have used any of our builds. Put on one zero, their energies agreed within 0.13 meV per atom in nine of ten, but about one magnetic run in fifty ended in another state."}, "notes": ["A learned potential took the relaxation's first steps, and DFT finished it. No distortion of lower symmetry was looked for, except any that an order of spins or orbitals brings, so the crystal may be unstable against one.", "The values with spin–orbit coupling rest on a further run, with no atom moved. All the others leave it out.", "The hull is built from a list of measured and predicted phases of these elements, in the same method. Most of those were relaxed by a learned potential and then loosely by DFT, which in a few left the potential's cell as it was.", "In our tests the cohesive energies of 22 transition metals missed by 0.4 eV per atom on average, and a compound carries its elements' errors in proportion.", "The formation energy is relative to fcc Ag, hcp Sc (ferromagnetic in r²SCAN+rVV10, unlike the real metal; the moments lower that metal by about 40 meV per Sc atom) and trigonal Te.", "r²SCAN+rVV10 puts Cu's and Ag's filled d levels too high, so such a compound's gap is typically 0.6 to 1.1 eV too narrow, and can close."], "caution": "Some of these results are doubtful; see the notes after them.", "structure": {"cell": {"a": 6.884, "c": 4.455}, "sites": [["Ag", "2a", 0, 0, 0], ["Sc", "2c", 0, 0.5, 0.1934], ["Te", "4e", 0.2005, 0.7005, 0.7058]], "relaxed_in": "r²SCAN+rVV10", "before_relaxation": {"source": "a calculated one, made by putting other elements into a structure from the Materials Project or the Crystallography Open Database and relaxing it with the learned potential PET-OMat", "space_group": "P-42_1m", "cell": {"a": 6.896, "c": 4.529}, "sites": [["Ag", "2a", 0, 0, 0], ["Sc", "2c", 0, 0.5, 0.1875], ["Te", "4e", 0.2008, 0.7008, 0.7015]]}}, "values": {"formation_energy_eV_per_atom": -0.914, "energy_above_hull_meV_per_atom": 18, "cohesive_energy_eV_per_atom": 4.01, "band_gap_eV": 0.55, "gap_is_direct": false, "least_direct_gap_eV": 0.59, "density_g_per_cm3": 6.42, "volume_Å3_per_atom": 26.39, "magnetic_order": "none", "formation_energy_with_spin_orbit_eV_per_atom": -0.906, "band_gap_with_spin_orbit_eV": 0.51, "least_direct_gap_with_spin_orbit_eV": 0.55, "dimensions_of_bonding": 3, "is_polar": false, "nearest_neighbours_Å": {"Ag–Te": 2.81, "Sc–Te": 2.92}, "neighbours": {"Ag": "4 Te at 2.81 Å and 4 Sc at 3.55 Å [AgTe₄ tetrahedron, angles 103 to 124°]", "Sc": "6 Te (2 at 2.92, 2 at 2.95 and 2 at 3.00 Å) and 4 Ag at 3.55 Å [ScTe₆ octahedron, angles 81 to 98°]", "Te": "2 Ag at 2.81 Å and 3 Sc (1 at 2.92, 1 at 2.95 and 1 at 3.00 Å)"}, "lowest_mixture_of_other_formulas": [{"formula": "Sc2Te3", "space_group": "Fddd", "share_of_atoms": 0.625, "formation_energy_eV_per_atom": -1.442, "structure_is_from": "the Materials Project"}, {"formula": "Ag2Te", "space_group": "P2_1/c", "share_of_atoms": 0.375, "formation_energy_eV_per_atom": -0.081, "structure_is_from": "the Materials Project"}], "energy_above_that_mixture_meV_per_atom": 18}, "notes_on_the_results": {"notes": ["With a gap as narrow as this crystal's, r²SCAN+rVV10 can put the wrong valley lowest, as it does in Ge.", "Through its 4 Te, Ag shares edges with 4 Sc, and corners with 4 Ag (Ag–Te–Ag 120°) and 4 Sc. Through its 6 Te, Sc shares edges with 4 Ag and 2 Sc, and corners with 4 Ag and 8 Sc (Sc–Te–Sc 123 to 139°).", "Another structure of this formula, one built by analogy with a form of AgScSe₂, in space group P-3m1, lies 14 meV per atom below the crystal. That structure has a formation energy of −0.928 eV per atom and 26.0 Å³ per atom, and is listed with 4 atoms in its primitive cell. On its own mesh of k-points, that structure's gap is 0.5 eV in r²SCAN+rVV10 (a full calculation, which looks between those k-points, may find it up to 1 eV narrower, or closed).", "The relaxed crystal is itself among the listed phases, one built by analogy with a form of YAgTe₂.", "No moments survive from a start with parallel spins.", "The band gap is indirect, from Γ to a point near k = (0, 0, 0.06). At their nearest, the two edges' k-points lie 0.08 Å⁻¹ apart. The least direct gap lies at a point near k = (0, 0, 0.03). Here k is in the reciprocal axes of the conventional cell."]}, "run_times": {"relaxation_and_ground_state": ["r²SCAN+rVV10 single point, 4 runs (8 atoms): from 4 s (54 k-points) to 9 s (180 k-points) on 4 vCPUs (AMD EPYC), summing to 31 s.", "r²SCAN+rVV10 relaxation (8 atoms, 90 k-points, 5 steps): 12 s on 4 vCPUs (AMD EPYC).", "r²SCAN+rVV10 single point with band energies, 4 runs (8 atoms, 175 k-points): from 9 s (bands at 21 k-points) to 19 s (bands at 23 k-points) on 4 vCPUs, summing to 55 s.", "r²SCAN+rVV10+SOC single point with band energies (8 atoms, 54 k-points, bands at 11 k-points): 28 s on 4 vCPUs (Intel Xeon 6975P-C).", "Together these used 8.4 vCPU-minutes."]}}